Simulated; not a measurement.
{"formula": "Zr6CI12", "space_group": "R-3", "property": "spin–orbit splittings at the band edges", "method": {"name": "r²SCAN with spin–orbit coupling", "program": "dft", "known_error": "In our tests on 11 semiconductors with no atom heavier than tellurium, r²SCAN's split-off energies were typically 5% under the measured ones (in Carrier and Wei, arXiv:cond-mat/0403409), while its gaps are usually too narrow, and its spin splittings have had only one test against measurement (Sakano et al., arXiv:1205.3005)."}, "notes": ["The bands, and so the gap, were made self-consistent with spin–orbit coupling, with no atom moved.", "The crystal has an inversion, which with time reversal keeps every level twofold, so no band's spins are split.", "Coordinates of k are in the reciprocal axes of the conventional cell."], "caution": "The crystal's structure or ground state is in some doubt; see the notes after the results.", "values": {"r²SCAN_gap_without_the_coupling_eV": 0.33, "r²SCAN_gap_with_the_coupling_eV": 0.34, "valence_top_at": "near k = (0.04, 0.96, 0.08)", "conduction_bottom_at": "zone-boundary point k = (0.5, 0, 0.5)", "valence_spin_splitting_meV": 0, "valence_spin_splitting_coefficient_α_eV_Å": 0, "conduction_spin_splitting_meV": 0, "conduction_spin_splitting_coefficient_α_eV_Å": 0}, "structure": {"cell": {"a": 14.582, "c": 10.056}, "sites": [["Zr", "18f", 0.0405, 0.1423, 0.8707], ["C", "3a", 0, 0, 0], ["I", "18f", 0.0224, 0.5861, 0.6664], ["I", "18f", 0.0512, 0.1772, 0.3242]], "relaxed_in": "r²SCAN+rVV10", "starting_structure": "a calculated one from the Materials Project"}, "ground_state": {"method": "r²SCAN+rVV10", "program": "dft", "energy_above_hull_meV_per_atom": 0, "magnetic_order": "none"}, "notes_on_the_results": {"notes": ["Without the coupling, neither edge is a threefold level that lies clear of the other bands, so no split-off energy is given.", "The remaining notes are on the crystal's structure and ground state.", "The ground state's band edges weren't searched for again with spin–orbit coupling, so its gap with that may be too wide.", "In r²SCAN+rVV10, a gap as narrow as this crystal's is often half the real one, or less."]}, "run_times": {"this_property": ["r²SCAN single point (19 atoms, 3×3×3 k-mesh): 16 s on 4 vCPUs (AMD EPYC).", "r²SCAN single point (19 atoms, 4×4×4 k-mesh): 10 s on 16 vCPUs (AMD EPYC).", "r²SCAN single point with band energies, 2 runs (19 atoms, 54 k-points): 16 s (bands at 25 k-points) and 22 s (bands at 41 k-points) on 16 vCPUs (AMD EPYC).", "r²SCAN+SOC single point with band energies (19 atoms, 3×3×3 k-mesh, with a search for the band edges over many further k-points): 26 s on 16 vCPUs (AMD EPYC).", "Together these used 21 vCPU-minutes."]}}